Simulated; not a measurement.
{"formula": "Na2InSbCl6", "space_group": "R3", "property": "effective masses", "method": {"name": "r²SCAN+rVV10 without spin–orbit coupling or phonons, as the bare bands' conductivity masses, averaged over each edge's carriers at 300 K", "program": "The DFT code and BoltzTraP2 26.3.1", "known_error": "In our tests against HSE06 with spin–orbit coupling, r²SCAN's mean masses were 8% off for the electrons of 12 semiconductors and 13% off for the holes of nine, which were mostly too light."}, "notes": ["A carrier's mass is the harmonic mean over directions.", "The distance to the next band is the least at one k-point, among the states within 0.1 eV of the edge.", "Spin–orbit coupling on its heavy atoms can change the masses markedly.", "Coordinates of k are in the reciprocal axes of the conventional cell.", "The remaining notes are on the crystal's structure and ground state.", "The gap of a halide in r²SCAN+rVV10 is typically 25 to 35% too narrow, by our tests.", "With spin–orbit coupling a gap in r²SCAN+rVV10 is usually too narrow, so it needn't be nearer the real one than the gap without."], "values": {"electron_mass_mₑ": 2.1, "electron_masses_by_direction_mₑ": {"in the ab plane": 2.2, "along c": 2.1}, "electron_density_of_states_mass_mₑ": 8.1, "effective_density_of_conduction_states_at_300_K_per_cm3": 5.8e+20, "conduction_bottom_at": "near k = (0, 0.33, 0.5)", "distance_to_the_next_conduction_band_eV": 0.0, "hole_mass_mₑ": 1.5, "hole_masses_by_direction_mₑ": {"in the ab plane": 1.4, "along c": 2.1}, "hole_density_of_states_mass_mₑ": 1.4, "effective_density_of_valence_states_at_300_K_per_cm3": 4.3e+19, "valence_top_at": "Γ", "distance_to_the_next_valence_band_eV": 1.07}, "structure": {"cell": {"a": 7.15, "c": 18.832}, "sites": [["Na", "3a", 0, 0, 0], ["Na", "3a", 0, 0, 0.479], ["In", "3a", 0, 0, 0.1973], ["Sb", "3a", 0, 0, 0.678], ["Cl", "9b", 0.0157, 0.3459, 0.7506], ["Cl", "9b", 0.03, 0.6073, 0.257]], "relaxed_in": "r²SCAN+rVV10", "starting_structure": "a calculated one from the Alexandria database"}, "ground_state": {"method": "r²SCAN+rVV10", "program": "dft", "energy_above_hull_meV_per_atom": 134, "magnetic_order": "none"}, "run_times": {"this_property": ["r²SCAN+rVV10 single point with band energies, 2 runs (10 atoms, 50 k-points): 11 s (bands at 1 k-point) and 18 s (bands at 40 k-points) on 4 vCPUs (Intel Xeon).", "r²SCAN+rVV10 single point with band energies, 4 runs (10 atoms, 50 k-points): from 16 s (bands at 270 k-points) to 26 s (bands at 276 k-points) on 16 vCPUs (Intel Xeon), summing to 91 s.", "BoltzTraP2, band interpolation and Boltzmann transport (10 atoms, 4 bands, 550 irreducible k-points): 6 s on 4 vCPUs (AMD EPYC).", "Together these used 27 vCPU-minutes."]}}